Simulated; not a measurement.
{"formula": "La2Pd4GaP3", "space_group": "P-4m2", "property": "band gap", "method": {"name": "HSE06, without phonons or spin–orbit coupling", "program": "dft", "known_error": "In our tests HSE06 closed several narrow gaps, of up to 0.3 eV, and an optical one of 0.75 eV. A zero can also be false where the real crystal has a lower symmetry."}, "values": {"band_gap_eV": 0.0}, "structure": {"cell": {"a": 4.254, "c": 10.077}, "sites": [["La", "2g", 0, 0.5, 0.2445], ["Pd", "1a", 0, 0, 0], ["Pd", "1b", 0.5, 0.5, 0], ["Pd", "2g", 0, 0.5, 0.6285], ["Ga", "1c", 0.5, 0.5, 0.5], ["P", "1d", 0, 0, 0.5], ["P", "2g", 0, 0.5, 0.8665]], "relaxed_in": "r²SCAN", "starting_structure": "a calculated one from the Alexandria database"}, "ground_state": {"method": "r²SCAN", "program": "dft", "energy_above_hull_meV_per_atom": 82, "band_gap_eV": 0.0, "magnetic_order": "none"}, "run_times": {"this_property": ["HSE06 single point with band energies (10 atoms, 147 k-points, bands at 7 k-points): 37 s on 16 vCPUs (AMD EPYC)."]}}